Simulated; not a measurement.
{"formula": "MgCrPd6", "space_group": "P4/mmm", "property": "phonon-limited electrical resistivity", "method": {"name": "Harmonic phonons and their coupling to each spin's electrons by linear response in PBEsol, without spin–orbit coupling, and then the Boltzmann equation with the spins held in the ground state's order, whose result our own script scales to the converged plasma energies", "program": "dft", "known_error": "It leaves out magnons and disorder of the spins, and in our tests it gave 0.24 to 0.79 times the measured resistivities of seven magnets that are ordered at 300 K, and Fe's current a polarisation of 21%, against 77% measured in a film (arXiv:2412.20531)."}, "notes": ["The mesh of phonons stands for a supercell 14 Å wide.", "The resistivity that is given without an axis is the inverse of the conductivity's mean over directions, any mean free path is a mean too, and each plasma energy a root mean square.", "Magnons and disorder of the spins are left out. They add to the resistivity and mix the two spins' currents, the more so the nearer the ordering temperature is, which isn't calculated here.", "A magnet's phonons are interpolated plainly, with no correction from the mesh for the Fermi surface, which can put λ a fifth or more off.", "These numbers are for spins that are held in order, which can itself make directions differ. If the real crystal orders only below 300 K, or not at all, then at 300 K its current isn't polarised, and any disordered moments may scatter more than the phonons do.", "It's in PBEsol since we don't run r²SCAN's linear response on magnets.", "The remaining notes are on the crystal's structure and ground state.", "r²SCAN can give a metal moments that are too large, or that the real one lacks, and can choose the wrong order."], "caution": "Some of these results are doubtful; see the notes after them.", "structure": {"cell": {"a": 3.907, "c": 7.838}, "sites": [["Mg", "1a", 0, 0, 0], ["Cr", "1b", 0, 0, 0.5], ["Pd", "1c", 0.5, 0.5, 0], ["Pd", "1d", 0.5, 0.5, 0.5], ["Pd", "4i", 0, 0.5, 0.2542]], "relaxed_in": "r²SCAN", "starting_structure": "a calculated one from the Alexandria database"}, "values": {"resistivity_300K_microohm_cm": 27, "resistivity_by_axis_300K_microohm_cm": {"a": 24, "c": 36}, "current_weighted_mean_free_path_300K_nm": 5.8, "size_of_the_currents_spin_polarisation_percent": 0, "carriers_by_spin": {"each": {"plasma_energy_eV": 2.4, "states_at_fermi_level_per_eV_per_atom": 0.44, "electron_phonon_coupling_lambda": 0.23, "transport_electron_phonon_coupling": 0.26}}}, "ground_state": {"method": "r²SCAN", "program": "dft", "energy_above_hull_meV_per_atom": 0, "magnetic_order": "antiferromagnetic"}, "notes_on_the_results": {"notes": ["The values aren't for the structure given, but for the one to which it relaxes again in PBEsol, where its volume is 2.9% smaller. The moments within its atoms' spheres are 20% below the ground state's.", "The two spins conduct alike along every direction, so the current isn't polarised.", "Any mean free path isn't scaled to the converged plasma energies, and its convergence wasn't checked. With an eighth of the points on the mesh for the Fermi surface, the resistivity differs by up to 1%. For any spin that carries much of the current, the full mesh's density of states is within 3% of the converged one. The phonons' own mesh wasn't refined. The phonons were calculated directly at none of the wavevectors that would double the magnetic cell, so an instability there could be missed."]}, "run_times": {"this_property": ["PBEsol single point (16 atoms, 32 k-points, spin-polarised): 22 s on 4 vCPUs (Intel Xeon).", "PBEsol single point (16 atoms, 392 k-points, spin-polarised): 13 s on 16 vCPUs (Intel Xeon).", "PBEsol relaxation (16 atoms, 147 k-points, spin-polarised, 6 steps): 17 s on 16 vCPUs (Intel Xeon).", "PBEsol DFPT electron–phonon coupling with its ground state and Boltzmann resistivity (16 atoms, 72 k-points, 9-point q-mesh, 1,944-point fine k- and q-mesh, spin-polarised): 3.5 h on 60 vCPUs (Intel Xeon).", "Together these used 209 vCPU-hours."]}}